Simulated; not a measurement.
{"formula": "NbO2", "space_group": "I4_1/a", "property": "sound speeds, the Debye temperature, and rough estimates of the thermal conductivity", "method": {"name": "Christoffel's equation for sound, starting from the crystal as relaxed in revPBE", "program": "dft", "run_in": "revPBE", "by_quantity": ["Debye temperature, longitudinal speed of sound, transverse speed of sound: revPBE, from the elastic constants"], "in_general": "The elastic constants, from strained cells in the ground state's own method, give the speeds and the Debye temperature. Cahill's model gives the conductivity of a glass, and Slack's formula a rough one for the crystal, with no scattering calculated and the anharmonicity guessed from Poisson's ratio. In our test on 51 measured crystals, with r²SCAN's elastic constants, Slack's was typically off by a factor of 2.6, either way. The ground state's own program gives the stresses. Our own scripts fit the elastic constants to them, and apply the published formulas."}, "values": {"longitudinal_sound_speed_of_a_polycrystal_in_km/s": 7.27, "shear_sound_speed_of_a_polycrystal_in_km/s": 3.72, "Debye_mean_of_the_sound_speeds_in_km/s": 4.16, "highest_sound_speed_in_any_direction_in_km/s": 7.57, "lowest_sound_speed_in_any_direction_in_km/s": 3.15, "acoustic_impedance_of_a_polycrystal_in_MRayl": 41.4, "Debye_temperature_from_the_elastic_constants_in_K": 538, "least_lattice_thermal_conductivity_at_300_K_by_Cahill's_model_in_W/(m_K)": 1.24, "lattice_thermal_conductivity_at_300_K_by_Slack's_formula_in_W/(m_K)": 3.1}, "structure": {"origin_choice": 2, "cell": {"a": 13.865, "c": 6.066}, "sites": [["Nb", "16f", 0.1135, 0.1243, 0.4738], ["Nb", "16f", 0.125, 0.3843, 0.2187], ["O", "16f", 0.0134, 0.374, -0.0126], ["O", "16f", 0.0254, 0.3759, 0.5041], ["O", "16f", 0.1249, 0.0226, 0.7486], ["O", "16f", 0.1252, 0.0138, 0.258]], "relaxed_in": "revPBE", "starting_structure": "a measured one from the Crystallography Open Database"}, "notes_on_the_results": {"notes": ["Sound, from the elastic constants by the DFT code's revPBE: in a polycrystal 7.27 km/s lengthwise and 3.72 in shear, from a bulk modulus of 196 GPa, a shear modulus of 78.6 GPa and a density of 5.69 g/cm³. Its acoustic impedance is 41.4 MRayl.", "The three waves' speeds in km/s are 7.36, 3.81 and 3.15 along a; 7.57, 3.81 and 3.81 along c. Over all directions they range from 3.15 to 7.57.", "Debye temperature: 538 K, from a mean speed of 4.16 km/s, which is over the single crystal's directions and weights the slowest waves most.", "Cahill's model gives 1.24 W/(m K) at 300 K for the conductivity that its lattice would have as a glass, which is roughly the least that it could have.", "Slack's formula gives 3.1 W/(m K) at 300 K, for 48 atoms in the primitive cell and a Grüneisen parameter of 1.92, which is only guessed from Poisson's ratio, 0.32. No scattering of phonons was calculated."]}, "run_times": {"this_calculation": ["revPBE relaxation in a fixed cell for the elastic constants, 5 runs (48 atoms, 81 k-points): from 18 s (2 steps) to 4.8 min (7 steps) on 16 vCPUs, summing to 16 min."]}}